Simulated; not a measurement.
{"formula": "CoAuSb6", "space_group": "C2/m", "property": "relaxed structure and formation energy", "method": {"name": "r²SCAN+rVV10", "program": "dft", "known_error": "On compounds with a large volume per atom in our tests, it missed measured formation enthalpies by 0.06 eV per atom and volumes by 1.7% on average. Its competing phases and elements may have used any of our builds. Put on one zero, their energies agreed within 0.13 meV per atom in nine of ten, but about one magnetic run in fifty ended in another state."}, "notes": ["A learned potential took the relaxation's first steps, and DFT finished it. No distortion of lower symmetry was looked for, except any that an order of spins or orbitals brings, so the crystal may be unstable against one.", "The values with spin–orbit coupling rest on a further run, with no atom moved and the spins started along c. All the others leave it out.", "The hull is built from a list of measured and predicted phases of these elements, in the same method. Most of those were relaxed by a learned potential and then loosely by DFT, which in a few left the potential's cell as it was.", "In our tests the cohesive energies of 22 transition metals missed by 0.4 eV per atom on average, and a compound carries its elements' errors in proportion.", "The states at the Fermi level are averaged over about 0.1 eV.", "A label such as Sb1 counts that element's sites, in the structure's order.", "Our list of phases has no other structure of this formula, so none was compared.", "r²SCAN puts the magnetic metals Cr, Fe and Co too low in energy beside many of their compounds, so one that has been made can seem unstable, most of all where that element is among its competing phases. In our tests, the formation energies of CoSb, Co₂P, Zr₂Co, HfCo₂, FeGe, FeSi and Cr₃Si lay about 0.1 to 0.2 eV per atom above measured ones, but those of Pt's alloys with Cr or Fe (CrPt₃, FePt, FePt₃ and Fe₃Pt) lay about as far below."], "caution": "Some of these results are doubtful; see the notes after them.", "structure": {"cell": {"a": 13.199, "b": 9.315, "c": 9.394, "beta": 134.43}, "sites": [["Co", "4e", 0.25, 0.25, 0], ["Au", "4f", 0.25, 0.25, 0.5], ["Sb", "4i", 0.143, 0, 0.2919], ["Sb", "4i", 0.1718, 0, 0.0126], ["Sb", "8j", 0.0156, 0.345, 0.8588], ["Sb", "8j", 0.1539, 0.1582, 0.6698]], "relaxed_in": "r²SCAN+rVV10", "before_relaxation": {"source": "a calculated one from the Alexandria database", "space_group": "C2/m", "cell": {"a": 13.317, "b": 9.4, "c": 9.498, "beta": 134.24}, "sites": [["Co", "4e", 0.25, 0.25, 0], ["Au", "4f", 0.25, 0.25, 0.5], ["Sb", "4i", 0.139, 0, 0.2892], ["Sb", "4i", 0.1751, 0, 0.0156], ["Sb", "8j", 0.0161, 0.3434, 0.8596], ["Sb", "8j", 0.1547, 0.1583, 0.6717]]}}, "values": {"formation_energy_eV_per_atom": -0.02, "energy_above_hull_meV_per_atom": 77, "cohesive_energy_eV_per_atom": 3.22, "band_gap_eV": 0.0, "states_at_fermi_level_per_eV_per_atom": 0.53, "unenhanced_sommerfeld_coefficient_mJ_per_K2_per_mol_of_atoms": 1.25, "density_g_per_cm3": 7.94, "volume_Å3_per_atom": 25.77, "magnetic_order": "ferromagnetic", "kind_of_order_is_decided_in_this_method": false, "net_moment_μB_per_formula_unit": 0.65, "formation_energy_with_spin_orbit_eV_per_atom": -0.023, "band_gap_with_spin_orbit_eV": 0.0, "states_at_fermi_level_with_spin_orbit_per_eV_per_atom": 0.55, "dimensions_of_bonding": 3, "is_polar": false, "nearest_neighbours_Å": {"Co–Sb": 2.52, "Au–Sb": 2.72}, "neighbours": {"Co": "6 Sb (2 at 2.52, 2 at 2.54 and 2 at 2.58 Å) [octahedron, angles 83 to 97°]", "Au": "6 Sb (2 at 2.72, 2 at 2.78 and 2 at 2.81 Å) [octahedron, angles 80 to 100°]", "Sb1": "2 Au at 2.72 Å and 2 Sb at 2.90 and 2.97 Å", "Sb2": "2 Co at 2.58 Å (129° apart) and 2 Sb at 2.90 and 2.97 Å", "Sb3": "1 Co at 2.52 Å, 1 Au at 2.81 Å and 2 Sb at 2.89 and 2.95 Å", "Sb4": "1 Co at 2.54 Å, 1 Au at 2.78 Å and 2 Sb at 2.92 and 2.95 Å"}, "lowest_mixture_of_other_formulas": [{"formula": "CoSb3", "space_group": "Im-3", "share_of_atoms": 0.5, "formation_energy_eV_per_atom": -0.152, "structure_is_from": "the Materials Project"}, {"formula": "AuSb2", "space_group": "Pa-3", "share_of_atoms": 0.375, "formation_energy_eV_per_atom": -0.055, "structure_is_from": "the Materials Project"}, {"formula": "Sb", "share_of_atoms": 0.125}], "energy_above_that_mixture_meV_per_atom": 77}, "notes_on_the_results": {"notes": ["The formation energy is relative to ferromagnetic fcc Co (lower in r²SCAN+rVV10 than its usual form), fcc Au and rhombohedral Sb.", "The magnetic order is undecided, since the lowest states are too close to rank with confidence. DFT often gives a metal weak moments that the real one lacks, so this one's may not be real."]}, "run_times": {"relaxation_and_ground_state": ["The learned potential PET-OMat, first guess at the structure, which DFT may not use (16 atoms): 7 s on 4 vCPUs (AMD EPYC).", "r²SCAN+rVV10 single point, 13 runs: from 15 s (16 atoms, 105 k-points, light settings) to 2.1 min (32 atoms, 48 k-points, spin-polarised, light settings) on 16 vCPUs, summing to 11 min.", "r²SCAN+rVV10 relaxation, 2 runs (16 atoms, spin-polarised): 56 s (105 k-points, 6 steps) and 2.4 min (6×6×6 k-mesh, 4 steps) on 16 vCPUs (Intel Xeon).", "r²SCAN+rVV10 single point, 4 runs (spin-polarised, light settings): from 2.6 min (32 atoms, 50 k-points) to 8.6 min (32 atoms, 48 k-points) on 16 vCPUs (Intel Xeon), summing to 19 min.", "r²SCAN+rVV10 single point with band energies (16 atoms, 6×6×6 k-mesh, bands at 171 k-points, spin-polarised): 4.7 min on 16 vCPUs (Intel Xeon).", "r²SCAN+rVV10 single point with density of states (16 atoms, 45 k-points, 360-point k-mesh for the density of states, spin-polarised): 53 s on 16 vCPUs (Intel Xeon).", "r²SCAN+rVV10+SOC single point with density of states (16 atoms, 45 k-points, 360-point k-mesh for the density of states): 2.3 min on 16 vCPUs (Intel Xeon).", "Together these used 11 vCPU-hours."]}}